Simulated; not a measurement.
{"subject": "Diffusion of one Ru adatom on Mo(110) with Zn in a quarter of its top layer", "series": ["Adatoms on Mo(110) with Zn in a quarter of its top layer, in which the adatom changes", "Ru adatoms on Mo(110), with a solute in a quarter of its top layer, in which the solute changes"], "substrate": "The cell has Mo₆₀Zn₄ and one adatom, in 10.89 × 10.89 Å at 109°, and is 22.2 Å high. It was cut from the bcc crystal (a = 3.143 Å in r²SCAN+rVV10), with close-packed rows along x, and its lowest 32 atoms are held. The added element's arrangement is a chosen model, p(2×2), and wasn't compared with others, such as mixed, clustered or misfitted ones. The clean slab was relaxed in each semilocal method, also from one random shake, which found nothing lower by over 0.02 eV. No other reconstruction was tried, whatever the real face does.", "method": {"r²SCAN+rVV10": "Plane-wave PAW in the DFT code, with a cutoff of 450 eV (the middle of a smooth one), 3 × 3 k-points centred on Γ, Gaussian smearing of 0.15 eV extrapolated to zero, and a dipole correction. Spin is collinear, with a free moment. Each site and saddle is converged to 0.03 eV/Å on DFT's own forces, and each saddle's DFT curvature along its path is negative or nearly zero, unless a doubt says otherwise. Forces had an SCF tolerance of 1e-6 eV an atom, which is looser than the default. Each energy had the default, and the program's search for lower electronic states.", "PBEsol": "Converged in the same way at its own lattice constant (-0.4%), with a cutoff of 420 eV. Its points began at r²SCAN+rVV10's, and it had no search of its own for other sites or paths.", "RPBE": "Converged in the same way at its own lattice constant (+1.0%), with a cutoff of 420 eV. Its points began at r²SCAN+rVV10's, and it had no search of its own for other sites or paths.", "search": "The learned potential PET-MAD-S v1.6.0 and then PET-OMat-S v1.0.0, corrected to this case's 29 r²SCAN+rVV10 points, proposed the structures. From 14 unlike places it found 2 sites and traced 4 paths between sites, and 5 exchanges with one surface atom, of which DFT followed the lowest if it came within about 0.6 eV of the hops. Every energy here is DFT's, but which sites a saddle joins, and the stability of each point in other directions, rest on that corrected potential.", "left_out": "The energies have no zero-point or thermal part, and no spin–orbit coupling. The cell is neutral, and the surface has no defects but those named."}, "known_errors": ["No measurement on a strained, capped, alloyed or partly covered metal was compared. Against 87 measured barriers on flat faces, mostly of metals, r²SCAN+rVV10's median error is 26% (0.08 eV), more often too high than too low, which misses our mark of 20%. Between cases that share an adatom or a substrate and differ by over 0.1 eV, it has the right order in 169 of 186 pairs, with a mean error of 47% of the mean difference. The measurements have errors too, and those of different laboratories sometimes differ severalfold. On the 67 that all three have, the median errors are 25% in r²SCAN+rVV10, 26% in PBEsol and 19% in RPBE.", "Against 26 measured adsorption energies of metal atoms, nearly all on metals, r²SCAN+rVV10's median error is 26% (0.53 eV; always guessing the measured median gives 15%), and it binds too strongly in 21. That misses our mark of 10%.", "A harder search from other starts, begun on another potential, was made for 24 random cases of this sort. It changed none of 31 barriers by over 0.03 eV, and 2 more had a value in only one of the searches. Rearranged structures are only met by chance, and it met one over 0.1 eV below the usual search's lowest in 1 of those cases. In one its lowest site was 1.6 eV (20%) higher.", "In 15 random cases on flat metals, two more layers with a finer k-mesh and more vacuum changed barriers by a mean of 0.01 eV (2% of their mean size) and at most 0.03 eV, and adsorption energies by a mean of 0.04 eV (1% or less of their mean size) and at most 0.14 eV. In 1 case the larger cell gave no barrier. In one more the two cells' lowest sites were unlike structures, 2.8 eV apart.", "In 11 random cases on flat metals, a wider cell changed barriers by a mean of 0.01 eV (3% of their mean size) and at most 0.07 eV, and adsorption energies by a mean of 0.04 eV (1% of their mean size) and at most 0.11 eV. In one more the two cells' lowest sites were unlike structures, 1.1 eV apart."], "meanings": "An adsorption energy is from the clean slab and the free atom, and is negative where the atom binds. A barrier for hopping is the highest saddle on the lowest route that was found from the adatom's lowest site to a copy of it, less that site's energy. A structure counts as rearranged, and not as a site, if an atom of the slab has left its place, or if the adatom lies over 2 Å below where it would touch the slab from above (by covalent radii). In an exchange the adatom takes a surface atom's place, and that atom becomes the adatom. Its barrier also counts from the lowest site.", "energies_eV": {"barrier for hopping, in the easiest direction": {"r²SCAN+rVV10": 1.192, "PBEsol": 1.225, "RPBE": 1.187}, "barrier for exchange with a surface atom": {"r²SCAN+rVV10": 1.002, "PBEsol": 0.909, "RPBE": 0.91}, "adsorption energy": {"r²SCAN+rVV10": -5.988, "PBEsol": -6.972, "RPBE": -5.553}}, "agreement_between_methods": ["The barrier for hopping spans 0.038 eV among these 3 methods, or 3% of their mean size.", "The adsorption energy spans 1.419 eV among these 3 methods, or 23% of their mean size.", "Of the easiest hop and exchange, exchange is lower in r²SCAN+rVV10, PBEsol and RPBE.", "They agree on the sign of each energy that more than one of them gives."], "rates_per_second": {"about": "At 25, 100, 250 and 400 °C, for crossing one copy of that saddle from the site that its barrier counts from, by transition-state theory with no tunnelling or recrossing. Every method takes r²SCAN+rVV10's prefactors, which treat the adatom alone, on a held slab, as a quantum harmonic oscillator. The prefactors haven't been checked against measurements, and an error of 0.1 eV in a barrier changes a rate 49-fold at 25 °C and 5.6-fold at 400 °C.", "hopping, in the easiest direction": {"prefactor": "1.7e12, 1.7e12, 1.7e12, 1.7e12 (from vibrations of 2.1, 3.4 and 6.6 THz at the site, and 4.2 and 6.4 THz across the saddle)", "r²SCAN+rVV10": "1.2e-8, 1.4e-4, 5.7e0, 2.1e3", "PBEsol": "3.4e-9, 4.9e-5, 2.7e0, 1.2e3", "RPBE": "1.5e-8, 1.6e-4, 6.3e0, 2.2e3", "fastest_over_slowest": "4.4, 3.3, 2.3, 1.9"}, "exchange with a surface atom": {"prefactor": "1.7e12, 1.7e12, 1.7e12, 1.7e12 (assumed to be that for hopping in the easiest direction, so these rates may be tenfold off or more)", "r²SCAN+rVV10": "2.0e-5, 5.1e-2, 3.8e2, 5.4e4", "PBEsol": "7.4e-4, 9.1e-1, 3.0e3, 2.7e5", "RPBE": "7.2e-4, 8.8e-1, 3.0e3, 2.7e5", "fastest_over_slowest": "37, 18, 7.9, 5"}}, "routes_in_r²SCAN+rVV10": {"barrier for hopping, in the easiest direction": "Routes of this height span the whole plane. On the corrected potential one of them has 2 moves, of 3.0 and 2.5 Å, and advances by (5.4, 0.0) Å.", "barrier for exchange with a surface atom": "On the corrected potential the Zn atom that is pushed out ends 3.1 Å from where the adatom was."}, "sites_and_saddles_in_r²SCAN+rVV10": {"lowest site": {"place": "0.3 Å from a long bridge (the lattice's own site)", "nearest_neighbours_A": "2 Mo at 2.37, 1 Mo at 2.63", "height_over_the_clean_slab's_outermost_atom_A": 1.53, "most_displaced_atom_of_the_slab": "Zn, by 0.13 Å", "adatom's_Bader_charge_e": -0.61, "adatom's_Hirshfeld_moment_muB": 0.0, "change_in_the_work_function_eV": -0.23, "atoms_around_the_adatom_A": "Ru 0.00 0.00 0.00; Mo -0.73 -1.49 -1.70; Mo 1.16 1.18 -1.70; Mo -1.66 1.17 -1.68; Zn 2.01 -1.42 -1.40; Mo 0.25 -0.18 -3.81; Zn 0.24 3.74 -1.54; Zn -3.45 -1.48 -1.54"}, "saddle of the hop": {"energy_over_the_lowest_site_eV": 1.192, "place": "a short bridge", "nearest_neighbours_A": "1 Mo at 2.19", "height_over_the_clean_slab's_outermost_atom_A": 1.59, "most_displaced_atom_of_the_slab": "Zn, by 0.29 Å", "adatom's_Bader_charge_e": -0.47, "adatom's_Hirshfeld_moment_muB": 0.21, "cell's_moment_muB": 0.19, "change_in_the_work_function_eV": -0.21, "adatom's_rough_share_of_the_motion_along_the_path": 0.91, "atoms_around_the_adatom_A": "Ru 0.00 0.00 0.00; Mo -1.34 0.06 -1.73; Zn 1.65 0.08 -1.73; Mo -0.41 -2.48 -1.75; Mo 0.47 2.53 -1.71; Mo 2.31 -2.52 -1.78; Mo -2.26 2.63 -1.79; Mo 0.45 -1.22 -3.90; Mo -0.37 1.33 -3.90"}, "saddle of the exchange": {"energy_over_the_lowest_site_eV": 1.002, "nearest_neighbours_A": "1 Mo at 2.41, 1 Zn at 2.43, 2 Mo at 2.46", "height_over_the_clean_slab's_outermost_atom_A": 0.9, "most_displaced_atom_of_the_slab": "Zn, by 1.59 Å, with its neighbours 1 Ru at 2.43, 1 Mo at 2.56, 2 Mo at 2.65 Å", "adatom's_Bader_charge_e": -0.69, "adatom's_Hirshfeld_moment_muB": 0.25, "cell's_moment_muB": 0.33, "change_in_the_work_function_eV": 0.06, "adatom's_rough_share_of_the_motion_along_the_path": 0.35, "atoms_around_the_adatom_A": "Ru 0.00 0.00 0.00; Mo -1.24 -1.76 -1.08; Zn 1.40 1.98 0.21; Mo 1.67 -1.41 -1.11; Mo -1.89 1.11 -1.11; Mo -0.15 -0.21 -3.11; Mo 3.49 1.01 -1.11; Mo -0.21 3.63 -1.10; Mo -1.01 2.34 -3.22; Mo 2.55 -0.18 -3.22"}, "end of the exchange": {"nearest_neighbours_A": "1 Zn at 2.47, 1 Mo at 2.54, 1 Mo at 2.61, 2 Mo at 2.63, 2 Mo at 2.79, 2 Mo at 2.98", "height_over_the_clean_slab's_outermost_atom_A": -0.3, "most_displaced_atom_of_the_slab": "Zn, by 2.19 Å, with its neighbours 1 Ru at 2.47, 1 Mo at 2.61, 1 Mo at 2.87, 1 Mo at 2.88 Å", "place": "in the place of the atom that it pushed out", "adatom's_Bader_charge_e": -0.86, "adatom's_Hirshfeld_moment_muB": 0.0, "change_in_the_work_function_eV": -0.09, "atoms_around_the_adatom_A": "Ru 0.00 0.00 0.00; Zn 0.86 1.21 1.98; Mo -0.88 -1.25 -2.03; Mo 0.97 1.37 -2.00; Mo 0.97 -2.44 0.12; Mo -2.63 0.11 0.12; Mo 2.79 0.08 0.17; Mo -0.85 2.65 0.17; Mo -1.75 1.33 -2.00; Mo 1.84 -1.21 -2.01; Mo -1.79 -2.53 0.07; Mo 1.89 2.68 0.08"}, "other site 1": {"energy_over_the_lowest_site_eV": 0.151, "place": "a long bridge (the lattice's own site)", "nearest_neighbours_A": "1 Mo at 2.35, 1 Zn at 2.46, 2 Mo at 2.57", "height_over_the_clean_slab's_outermost_atom_A": 1.38, "most_displaced_atom_of_the_slab": "Zn, by 0.35 Å", "adatom's_Bader_charge_e": -0.61, "adatom's_Hirshfeld_moment_muB": 0.0, "change_in_the_work_function_eV": -0.17, "atoms_around_the_adatom_A": "Ru 0.00 0.00 0.00; Mo -1.01 -1.43 -1.57; Zn 1.16 1.65 -1.41; Mo -1.59 1.34 -1.51; Mo 1.79 -1.05 -1.51; Mo 0.04 0.06 -3.69; Mo -3.63 -1.25 -1.59; Mo 0.03 -3.84 -1.59"}}, "clean_surface": {"work_function_eV": {"r²SCAN+rVV10": 4.56, "PBEsol": 4.55, "RPBE": 4.29}, "top_layer's_d_band_centre_from_the_Fermi_level_eV": {"r²SCAN+rVV10": {"Mo": -0.16, "Zn": -6.75}}}, "free_atom": {"moment_muB": {"r²SCAN+rVV10": 4.0, "PBEsol": 4.0, "RPBE": 4.0}}, "run_times": ["r²SCAN+rVV10 relaxation of a bulk metal in the DFT code (1 atoms): 9 s on 8 vCPUs (AMD EPYC).", "r²SCAN+rVV10 relaxation of a clean slab (64 atoms): 408 s on 16 vCPUs (AMD EPYC).", "search for sites and paths on the learned potential PET-MAD-S v1.6.0 (65 atoms): 441 s on 8 vCPUs (AMD EPYC).", "r²SCAN+rVV10 single points that steer the search in the DFT code, 7 runs (65 atoms): 168 to 465 s each on 16 vCPUs (AMD EPYC, Intel Xeon).", "search for sites and paths on the learned potential PET-OMat-S v1.0.0, corrected to the DFT points so far, 3 runs (65 atoms): 228 to 361 s each on 8 vCPUs (AMD EPYC).", "r²SCAN+rVV10 points that settle a minimum, and its search for lower states, in the DFT code, 3 runs (65 atoms): 685 to 1,588 s each on 16 vCPUs (AMD EPYC, AMD EPYC 9755).", "r²SCAN+rVV10 points that settle a saddle, and its search for lower states, in the DFT code, 2 runs (65 atoms): 1,101 to 1,405 s each on 16 vCPUs (AMD EPYC, AMD EPYC 9755).", "r²SCAN+rVV10 single point of a clean slab, with the search for lower states, in the DFT code (64 atoms): 720 s on 16 vCPUs (Intel Xeon).", "r²SCAN+rVV10 states of a free atom in the DFT code (1 atoms): 40 s on 8 vCPUs (AMD EPYC).", "r²SCAN+rVV10 single points for the adatom's vibrations in the DFT code, 2 runs (65 atoms): 428 to 2,483 s each on 16 vCPUs (AMD EPYC 9755, Intel Xeon).", "PBEsol relaxation of a bulk metal in the DFT code (1 atoms): 7 s on 8 vCPUs (AMD EPYC).", "PBEsol relaxation of a clean slab, 2 runs (64 atoms): 37 to 331 s each on 16 vCPUs (AMD EPYC).", "PBEsol single point of a clean slab, with the search for lower states, in the DFT code (64 atoms): 362 s on 16 vCPUs (AMD EPYC).", "PBEsol states of a free atom in the DFT code (1 atoms): 14 s on 8 vCPUs (AMD EPYC).", "PBEsol points that settle a minimum, and its search for lower states, in the DFT code, 2 runs (65 atoms): 227 to 246 s each on 16 vCPUs (AMD EPYC).", "PBEsol points that settle a saddle, and its search for lower states, in the DFT code, 2 runs (65 atoms): 292 to 434 s each on 16 vCPUs (AMD EPYC).", "RPBE relaxation of a bulk metal in the DFT code (1 atoms): 7 s on 8 vCPUs (AMD EPYC).", "RPBE relaxation of a clean slab, 2 runs (64 atoms): 33 to 485 s each on 16 vCPUs (AMD EPYC).", "RPBE single point of a clean slab, with the search for lower states, in the DFT code (64 atoms): 499 s on 16 vCPUs (Intel Xeon).", "RPBE states of a free atom in the DFT code (1 atoms): 16 s on 8 vCPUs (AMD EPYC).", "RPBE points that settle a minimum, and its search for lower states, in the DFT code, 2 runs (65 atoms): 378 to 439 s each on 16 vCPUs (AMD EPYC, Intel Xeon).", "RPBE points that settle a saddle, and its search for lower states, in the DFT code, 2 runs (65 atoms): 649 to 1,048 s each on 16 vCPUs (AMD EPYC, Intel Xeon)."]}